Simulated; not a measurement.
{"formula": "FrTbZnSe3", "space_group": "Cmcm", "property": "band gap", "method": {"name": "HSE06, without phonons or spin–orbit coupling, but for the values that name the coupling", "program": "our DFT code", "known_error": "In our tests on six semiconductors with 4f electrons in the core, HSE06's gap was narrower than the measured one, mostly an edge of absorption, by 0.35 eV on average and by up to 0.6."}, "notes": ["Real 4f levels can lie within the gap, and absorb light below it.", "The remaining notes are on the crystal's structure and ground state.", "Nearly all the compounds of Fr from which the hull is built are copies of like elements' compounds, so a missing competing phase is likelier than usual.", "Tb is calculated as trivalent, with its 4f electrons held in the core, so their moment and levels are left out. Its PAW file is pslibrary's, regenerated with an added f projector that was set by agreement with VASP.", "The ground state's values with spin–orbit coupling are our DFT code's without it, plus the changes that VASP finds in r²SCAN, since our DFT code can't add it with our PAW files that hold 4f electrons in the core."], "caution": "The crystal's structure or ground state is in some doubt; see the notes after the results.", "structure": {"cell": {"a": 4.143, "b": 16.123, "c": 10.935}, "sites": [["Fr", "4c", 0, 0.2597, 0.25], ["Tb", "4a", 0, 0, 0], ["Zn", "4c", 0, 0.5405, 0.25], ["Se", "4c", 0, 0.9478, 0.25], ["Se", "8f", 0, 0.383, 0.5587]], "relaxed_in": "r²SCAN+rVV10", "starting_structure": "a guess, made by putting other elements into another crystal's structure, with its cell estimated from like compounds, by learned potentials and a fit to DFT's volumes"}, "values": {"band_gap_eV": 2.98, "gap_type": "direct", "valence_top_at": "Γ", "conduction_bottom_at": "Γ", "least_direct_gap_eV": 2.98, "band_gap_with_spin_orbit_eV": 2.86, "least_direct_gap_with_spin_orbit_eV": 2.86}, "ground_state": {"method": "r²SCAN+rVV10", "program": "our DFT code", "energy_above_hull_meV_per_atom": 0, "band_gap_eV": 2.48, "band_gap_with_spin_orbit_eV": 2.36, "magnetic_order_without_4f_moments": "none"}, "notes_on_the_results": {"notes": ["The gap with spin–orbit coupling is HSE06's, less the 0.12 eV that the coupling takes from the gap in VASP's r²SCAN on this structure. That is only an estimate, and may be too wide, since VASP's band edges weren't searched for. The least direct gap with it is estimated in the same way. The coupling can't be added in our DFT code, since our PAW files with 4f electrons in the core are only scalar-relativistic.", "The remaining notes are on the crystal's structure and ground state.", "The ground state's band edges weren't searched for again with spin–orbit coupling, so its gap with that may be too wide."]}, "run_times": {"this_property": ["Our DFT code, HSE06 single point with band energies (12 atoms, 24 k-points, bands at 3 k-points): 4.9 min on 32 vCPUs (Intel Xeon)."]}}